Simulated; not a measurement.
{"series": "Core levels after a step on several surfaces: first SiMe₃(NMe₂) dissociates at its bond to NMe₂; and in this step the fragment gives Me to the face", "what_changes": "the surface", "about": "These values are gathered from the members' own records, and the series may have further members that aren't given here. A pair of members is compared in the methods that have both. The methods disagree on it if two put it in opposite orders, each by more than any stated margin, and it's otherwise too close to tell if one is within that margin. Signs are counted likewise. A percentage is null where the mean size is within the margin. Agreement between methods doesn't show that they're right.", "quantities": [{"quantity": "Si 2p3/2 binding energy from the Fermi level, in eV", "methods_and_checks": ["Plane-wave PAW DFT in VASP 6.6.1, as the difference of total energies with and without a core hole, corrected on a surface for the hole's periodic images. Each functional takes the same structure, which r²SCAN+rVV10 in our DFT code relaxed, mostly from a learned potential's proposal. Each element's binding energies are tied to one measured line, so the functionals' agreement on their size shows little, and it's their changes between members that test them. The runs have a frozen core, and on our test molecules r²SCAN's 2p shifts of Al, Si, P and S were on average 6 to 7% larger than all-electron PySCF's, by up to 0.6 eV, and some metals' were off by as large a share or more. A small shift whose initial- and final-state parts nearly cancel can be off by a larger one. A member with unlike atoms of an element gives the sort that its note names. Unless the quantity names an element, that atom can be of another element from one member to the next, as the one that binds comes first. Outside metals each face has its own zero, its vacuum level, so a change of binding energy between faces includes that of their potentials, and spectra wouldn't show it as it stands. Members can differ in their site and coverage, and their own records have the known errors."], "members": [{"member": "bare Al(111)", "note": "2p3/2 of Si in C2H6Si, bonded to 2 C, and to 2 Al of the surface; its sort is unchecked against measurements", "r²SCAN": 99.1, "RPBE": 99.18, "PBEsol": 99.3}, {"member": "bare Co(0001)", "note": "2p3/2 of Si in C2H6Si, bonded to 2 C, and to 2 Co of the surface; its sort is unchecked against measurements", "r²SCAN": 99.07, "RPBE": 99.18, "PBEsol": 99.3}, {"member": "bare Cu(111)", "note": "2p3/2 of Si in C2H6Si, bonded to 2 C, and to 3 Cu of the surface; its sort is unchecked against measurements", "r²SCAN": 99.15, "RPBE": 99.22, "PBEsol": 99.36}, {"member": "bare Ir(111)", "note": "2p3/2 of Si in C2H6Si, bonded to 2 C, and to 2 Ir of the surface; its sort is unchecked against measurements", "r²SCAN": 99.16, "RPBE": 99.22, "PBEsol": 99.3}, {"member": "bare Mo(110)", "note": "2p3/2 of Si in C2H6Si, bonded to 2 C, and to 3 Mo of the surface; its sort is unchecked against measurements", "r²SCAN": 99.22, "RPBE": 99.29, "PBEsol": 99.4}, {"member": "bare Pt(111)", "note": "2p3/2 of Si in C2H6Si, bonded to 2 C, and to 2 Pt of the surface; its own record has a doubt; its sort is unchecked against measurements", "r²SCAN": 99.45, "RPBE": 99.5, "PBEsol": 99.55}, {"member": "bare Rh(111)", "note": "2p3/2 of Si in C2H6Si, bonded to 2 C, and to 3 Rh of the surface; its sort is unchecked against measurements", "r²SCAN": 99.1, "RPBE": 99.17, "PBEsol": 99.25}, {"member": "bare Ru(0001)", "note": "2p3/2 of Si in C2H6Si, bonded to 2 C, and to 3 Ru of the surface; its sort is unchecked against measurements", "r²SCAN": 99.09, "RPBE": 99.15, "PBEsol": 99.25}, {"member": "bare W(110)", "note": "2p3/2 of Si in C2H6Si, bonded to 2 C, and to 3 W of the surface; its sort is unchecked against measurements", "r²SCAN": 99.33, "RPBE": 99.4, "PBEsol": 99.5}], "agreement": {"margin": 0.1, "all methods": {"on_each_member's_sign": {"agree": 9, "disagree": 0}, "on_each_pair's_order": {"agree": 15, "disagree": 0, "too_close_to_tell": 21}}, "RPBE against r²SCAN": {"on_each_member's_sign": {"agree": 9, "disagree": 0}, "on_each_pair's_order": {"agree": 18, "disagree": 0, "too_close_to_tell": 18}, "mean_difference": 0.0711, "mean_absolute_difference_as_percent_of_the_mean_size": 0.1, "mean_absolute_difference_in_changes_between_members_as_percent_of_their_mean_size": 12.6}, "PBEsol against r²SCAN": {"on_each_member's_sign": {"agree": 9, "disagree": 0}, "on_each_pair's_order": {"agree": 15, "disagree": 0, "too_close_to_tell": 21}, "mean_difference": 0.171, "mean_absolute_difference_as_percent_of_the_mean_size": 0.2, "mean_absolute_difference_in_changes_between_members_as_percent_of_their_mean_size": 33.5}}}, {"quantity": "N 1s binding energy from the Fermi level, in eV", "methods_and_checks": ["Plane-wave PAW DFT in VASP 6.6.1, as the difference of total energies with and without a core hole, corrected on a surface for the hole's periodic images. Each functional takes the same structure, which r²SCAN+rVV10 in our DFT code relaxed, mostly from a learned potential's proposal. Each element's binding energies are tied to one measured line, so the functionals' agreement on their size shows little, and it's their changes between members that test them. The runs have a frozen core, and on our test molecules r²SCAN's 2p shifts of Al, Si, P and S were on average 6 to 7% larger than all-electron PySCF's, by up to 0.6 eV, and some metals' were off by as large a share or more. A small shift whose initial- and final-state parts nearly cancel can be off by a larger one. A member with unlike atoms of an element gives the sort that its note names. Unless the quantity names an element, that atom can be of another element from one member to the next, as the one that binds comes first. Outside metals each face has its own zero, its vacuum level, so a change of binding energy between faces includes that of their potentials, and spectra wouldn't show it as it stands. Members can differ in their site and coverage, and their own records have the known errors."], "members": [{"member": "bare Al(111)", "note": "1s of N in C2H6N, bonded to 2 C, and to 2 Al of the surface; its sort is unchecked against measurements", "r²SCAN": 398.85, "RPBE": 398.85, "PBEsol": 399.01}, {"member": "bare Co(0001)", "note": "1s of N in C2H6N, bonded to 2 C, and to 2 Co of the surface; its sort is unchecked against measurements", "r²SCAN": 397.93, "RPBE": 398.02, "PBEsol": 398.19}, {"member": "bare Cu(111)", "note": "1s of N in C2H6N, bonded to 2 C, and to 2 Cu of the surface; its sort is unchecked against measurements", "r²SCAN": 397.67, "RPBE": 397.75, "PBEsol": 397.91}, {"member": "bare Ir(111)", "note": "1s of N in C2H6N, bonded to 2 C, and to 2 Ir of the surface; its sort is unchecked against measurements", "r²SCAN": 398.66, "RPBE": 398.75, "PBEsol": 398.93}, {"member": "bare Mo(110)", "note": "1s of N in C2H6N, bonded to 2 C, and to 2 Mo of the surface; its sort is unchecked against measurements", "r²SCAN": 398.44, "RPBE": 398.5, "PBEsol": 398.65}, {"member": "bare Pt(111)", "note": "1s of N in C2H6N, bonded to 2 C, and to 2 Pt of the surface; its own record has a doubt; its sort is unchecked against measurements", "r²SCAN": 398.5, "RPBE": 398.57, "PBEsol": 398.76}, {"member": "bare Rh(111)", "note": "1s of N in C2H6N, bonded to 2 C, and to 2 Rh of the surface; its sort is unchecked against measurements", "r²SCAN": 398.38, "RPBE": 398.45, "PBEsol": 398.64}, {"member": "bare Ru(0001)", "note": "1s of N in C2H6N, bonded to 2 C, and to 2 Ru of the surface; its sort is unchecked against measurements", "r²SCAN": 398.44, "RPBE": 398.51, "PBEsol": 398.69}, {"member": "bare W(110)", "note": "1s of N in C2H6N, bonded to 2 C, and to 2 W of the surface; its sort is unchecked against measurements", "r²SCAN": 398.6, "RPBE": 398.68, "PBEsol": 398.82}], "agreement": {"margin": 0.1, "all methods": {"on_each_member's_sign": {"agree": 9, "disagree": 0}, "on_each_pair's_order": {"agree": 28, "disagree": 0, "too_close_to_tell": 8}}, "RPBE against r²SCAN": {"on_each_member's_sign": {"agree": 9, "disagree": 0}, "on_each_pair's_order": {"agree": 28, "disagree": 0, "too_close_to_tell": 8}, "mean_difference": 0.0678, "mean_absolute_difference_as_percent_of_the_mean_size": 0.0, "mean_absolute_difference_in_changes_between_members_as_percent_of_their_mean_size": 6.5}, "PBEsol against r²SCAN": {"on_each_member's_sign": {"agree": 9, "disagree": 0}, "on_each_pair's_order": {"agree": 28, "disagree": 0, "too_close_to_tell": 8}, "mean_difference": 0.237, "mean_absolute_difference_as_percent_of_the_mean_size": 0.1, "mean_absolute_difference_in_changes_between_members_as_percent_of_their_mean_size": 9.3}}}, {"quantity": "C 1s binding energy from the Fermi level, in eV", "methods_and_checks": ["Plane-wave PAW DFT in VASP 6.6.1, as the difference of total energies with and without a core hole, corrected on a surface for the hole's periodic images. Each functional takes the same structure, which r²SCAN+rVV10 in our DFT code relaxed, mostly from a learned potential's proposal. Each element's binding energies are tied to one measured line, so the functionals' agreement on their size shows little, and it's their changes between members that test them. The runs have a frozen core, and on our test molecules r²SCAN's 2p shifts of Al, Si, P and S were on average 6 to 7% larger than all-electron PySCF's, by up to 0.6 eV, and some metals' were off by as large a share or more. A small shift whose initial- and final-state parts nearly cancel can be off by a larger one. A member with unlike atoms of an element gives the sort that its note names. Unless the quantity names an element, that atom can be of another element from one member to the next, as the one that binds comes first. Outside metals each face has its own zero, its vacuum level, so a change of binding energy between faces includes that of their potentials, and spectra wouldn't show it as it stands. Members can differ in their site and coverage, and their own records have the known errors."], "members": [{"member": "bare Al(111)", "note": "1s of C in CH3, bonded to 3 H, and to Al of the surface; its sort is unchecked against measurements", "r²SCAN": 283.49, "RPBE": 283.53, "PBEsol": 283.59}, {"member": "bare Co(0001)", "note": "1s of C in CH3, bonded to 3 H, and to 3 Co of the surface; its sort is unchecked against measurements", "r²SCAN": 283.9, "RPBE": 283.98, "PBEsol": 284.03}, {"member": "bare Cu(111)", "note": "1s of C in CH3, bonded to 3 H, and to 3 Cu of the surface; its sort is unchecked against measurements", "r²SCAN": 283.73, "RPBE": 283.82, "PBEsol": 283.87}, {"member": "bare Ir(111)", "note": "1s of C in CH3, bonded to 3 H, and to Ir of the surface; its sort is unchecked against measurements", "r²SCAN": 282.83, "RPBE": 282.93, "PBEsol": 282.96}, {"member": "bare Mo(110)", "note": "1s of C in CH3, bonded to 3 H, and to 3 Mo of the surface; its sort is unchecked against measurements", "r²SCAN": 284.28, "RPBE": 284.32, "PBEsol": 284.38}, {"member": "bare Pt(111)", "note": "1s of C in CH3, bonded to 3 H, and to Pt of the surface; its own record has a doubt; its sort is unchecked against measurements", "r²SCAN": 283.13, "RPBE": 283.2, "PBEsol": 283.2}, {"member": "bare Rh(111)", "note": "1s of C in CH3, bonded to 3 H, and to Rh of the surface; its sort is unchecked against measurements", "r²SCAN": 282.84, "RPBE": 282.92, "PBEsol": 282.94}, {"member": "bare Ru(0001)", "note": "1s of C in CH3, bonded to 3 H, and to 3 Ru of the surface; its sort is unchecked against measurements", "r²SCAN": 284.18, "RPBE": 284.24, "PBEsol": 284.3}, {"member": "bare W(110)", "note": "1s of C in CH3, bonded to 3 H, and to 3 W of the surface; its sort is unchecked against measurements", "r²SCAN": 284.54, "RPBE": 284.58, "PBEsol": 284.64}], "agreement": {"margin": 0.1, "all methods": {"on_each_member's_sign": {"agree": 9, "disagree": 0}, "on_each_pair's_order": {"agree": 34, "disagree": 0, "too_close_to_tell": 2}}, "RPBE against r²SCAN": {"on_each_member's_sign": {"agree": 9, "disagree": 0}, "on_each_pair's_order": {"agree": 34, "disagree": 0, "too_close_to_tell": 2}, "mean_difference": 0.0667, "mean_absolute_difference_as_percent_of_the_mean_size": 0.0, "mean_absolute_difference_in_changes_between_members_as_percent_of_their_mean_size": 3.6}, "PBEsol against r²SCAN": {"on_each_member's_sign": {"agree": 9, "disagree": 0}, "on_each_pair's_order": {"agree": 34, "disagree": 0, "too_close_to_tell": 2}, "mean_difference": 0.11, "mean_absolute_difference_as_percent_of_the_mean_size": 0.0, "mean_absolute_difference_in_changes_between_members_as_percent_of_their_mean_size": 3.3}}}, {"quantity": "shift from the substrate's own line, of a surface atom that the species has changed, in eV", "methods_and_checks": ["Plane-wave PAW DFT in VASP 6.6.1, as the difference of total energies with and without a core hole, corrected on a surface for the hole's periodic images. Each functional takes the same structure, which r²SCAN+rVV10 in our DFT code relaxed, mostly from a learned potential's proposal. Each element's binding energies are tied to one measured line, so the functionals' agreement on their size shows little, and it's their changes between members that test them. The runs have a frozen core, and on our test molecules r²SCAN's 2p shifts of Al, Si, P and S were on average 6 to 7% larger than all-electron PySCF's, by up to 0.6 eV, and some metals' were off by as large a share or more. A small shift whose initial- and final-state parts nearly cancel can be off by a larger one. A member with unlike atoms of an element gives the sort that its note names. Unless the quantity names an element, that atom can be of another element from one member to the next, as the one that binds comes first. Outside metals each face has its own zero, its vacuum level, so a change of binding energy between faces includes that of their potentials, and spectra wouldn't show it as it stands. Members can differ in their site and coverage, and their own records have the known errors."], "members": [{"member": "bare Al(111)", "note": "2p3/2 of surface Al bonded to 2 Al, and to C, N and Si of the species; its sort is unchecked against measurements", "r²SCAN": -0.12, "RPBE": -0.06, "PBEsol": -0.06}, {"member": "bare Co(0001)", "note": "2p3/2 of surface Co bonded to 9 Co, and to N of the species; its own record has a doubt; its sort is unchecked against measurements", "r²SCAN": -0.03, "RPBE": -0.11, "PBEsol": -0.11}, {"member": "bare Cu(111)", "note": "2p3/2 of surface Cu bonded to 9 Cu, and to N of the species; its sort is unchecked against measurements", "r²SCAN": -0.36, "RPBE": -0.35, "PBEsol": -0.34}, {"member": "bare Ir(111)", "note": "4f7/2 of surface Ir bonded to 9 Ir, and to N of the species; its sort is unchecked against measurements", "r²SCAN": -0.23, "RPBE": -0.24, "PBEsol": -0.22}, {"member": "bare Mo(110)", "note": "3d5/2 of surface Mo bonded to 10 Mo, and to N of the species; its sort is unchecked against measurements", "r²SCAN": -0.13, "RPBE": -0.14, "PBEsol": -0.14}, {"member": "bare Pt(111)", "note": "4f7/2 of surface Pt bonded to 9 Pt, and to C of the species; its own record has a doubt; its sort is unchecked against measurements", "r²SCAN": 0.5, "RPBE": 0.41, "PBEsol": 0.37}, {"member": "bare Rh(111)", "note": "3d5/2 of surface Rh bonded to 9 Rh, and to C of the species; its sort is unchecked against measurements", "r²SCAN": -0.1, "RPBE": -0.13, "PBEsol": -0.15}, {"member": "bare Ru(0001)", "note": "3d5/2 of surface Ru bonded to 9 Ru, and to N of the species; its sort is unchecked against measurements", "r²SCAN": -0.2, "RPBE": -0.19, "PBEsol": -0.17}, {"member": "bare W(110)", "note": "4f7/2 of surface W bonded to 10 W, and to N of the species; its sort is unchecked against measurements", "r²SCAN": -0.2, "RPBE": -0.19, "PBEsol": -0.19}], "agreement": {"margin": 0.1, "all methods": {"on_each_member's_sign": {"agree": 6, "disagree": 0, "too_close_to_tell": 3}, "on_each_pair's_order": {"agree": 17, "disagree": 0, "too_close_to_tell": 19}}, "RPBE against r²SCAN": {"on_each_member's_sign": {"agree": 6, "disagree": 0, "too_close_to_tell": 3}, "on_each_pair's_order": {"agree": 18, "disagree": 0, "too_close_to_tell": 18}, "mean_difference": -0.0144, "mean_absolute_difference_as_percent_of_the_mean_size": 16.6, "mean_absolute_difference_in_changes_between_members_as_percent_of_their_mean_size": 22.5}, "PBEsol against r²SCAN": {"on_each_member's_sign": {"agree": 6, "disagree": 0, "too_close_to_tell": 3}, "on_each_pair's_order": {"agree": 17, "disagree": 0, "too_close_to_tell": 19}, "mean_difference": -0.0156, "mean_absolute_difference_as_percent_of_the_mean_size": 21.4, "mean_absolute_difference_in_changes_between_members_as_percent_of_their_mean_size": 28.9}}}]}